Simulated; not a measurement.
{"formula": "TmHg3", "space_group": "P6_3/mmc", "property": "orbital make-up of the electronic states", "method": {"name": "r²SCAN, with Löwdin's projections of the states", "program": "our DFT code", "known_error": "In our tests on 61 crystals, our DFT code and VASP agreed within 0.05 eV on a centre and 1 point on a share nine times in ten, but another choice of orbitals often changes a share by 10 to 60% of itself, and typically moves a centre by 0.1 eV, or by 0.3 for an early metal's d and 0.7 for a metal's p."}, "notes": ["Our DFT code projects the states on free atoms' orbitals, made orthogonal by Löwdin's method, and our own script averages over energy, so counts and shares are approximate.", "A shell's centre is the mean energy of the middle 80% of its filled states, over all its element's atoms, and its marks are the means around their 10% and 90% points. Its count includes its share of the bonds, so a formally empty shell has one too.", "Energies are from the Fermi level, and states are counted down to −17 eV. A shell may have gaps between its marks, so its centre is a mean and needn't be a level. Weight in a distant band can pull a mark far out, and the centre too.", "Densities of states are of both spins, and are converged to about 5%, except beside narrow peaks and in dips. Those at the Fermi level are averaged over about 0.1 eV, so beside a steep edge they take in its tail.", "The d shell of Tm is wide enough to take in part of the neighbours' states, so its weight in the filled states and at the Fermi level can be too high.", "These states are calculated without spin–orbit coupling, which would split Hg 5d.", "The remaining notes are on the crystal's structure and ground state.", "Tm is calculated as trivalent, with its 4f electrons held in the core, so their moment and levels are left out. Its PAW file is pslibrary's, regenerated with an added f projector that was set by agreement with VASP.", "The ground state's values with spin–orbit coupling are our DFT code's without it, plus the changes that VASP finds in r²SCAN, since our DFT code can't add it with our PAW files that hold 4f electrons in the core."], "caution": "Some of these results are doubtful; see the notes after them.", "values": {"filled_shells": {"Tm 5d": {"electrons_per_atom": 2.7, "centre_eV": -2.61, "lower_mark_eV": -7.7, "upper_mark_eV": -0.3}, "Hg 5d": {"electrons_per_atom": 9.9, "centre_eV": -7.81, "lower_mark_eV": -8.6, "upper_mark_eV": -6.9}}, "states_at_the_fermi_level_per_eV_per_atom": 0.43, "mean_states_per_eV_per_atom_in_ranges_from_the_fermi_level": {"−1.5 to 0 eV": 0.43, "−0.3 to 0 eV": 0.47, "0 to 0.3 eV": 0.44, "0 to 1.5 eV": 0.46}, "shares_at_the_fermi_level_percent": {"Tm 5d": 56, "Hg 5d": 4, "the rest": 41}, "states_at_the_fermi_level_per_eV_per_atom_of_its_element": {"Tm 5d": 0.96, "Hg 5d": 0.02}}, "structure": {"cell": {"a": 6.531, "c": 4.911}, "sites": [["Tm", "2c", "1/3", "2/3", 0.25], ["Hg", "6h", 0.8328, 0.6656, 0.25]], "relaxed_in": "r²SCAN", "starting_structure": "a calculated one from the Materials Project"}, "ground_state": {"method": "r²SCAN", "program": "our DFT code", "energy_above_hull_meV_per_atom": 0, "magnetic_order_without_4f_moments": "none"}, "notes_on_the_results": {"notes": ["Within 1.5 eV of the Fermi level the density of states, per eV and atom and averaged over about 0.1 eV, is highest (0.58) at +0.35 eV. Within 1.5 eV of the Fermi level it is lowest (0.26) at the lower end of that range.", "The rest of the states lies in shells that aren't named, such as most elements' outer s, or in no orbital, as between the atoms. At the Fermi level it is so large that the named shells are a poor description. Most metals' empty p shells aren't projected on, so their neighbours' counts and shares take in part of that weight."]}, "run_times": {"this_property": ["Our DFT code, r²SCAN single point with density of states (8 atoms, 7×7×7 k-mesh, 2,016-point k-mesh for the density of states): 44 s on 4 vCPUs (AMD EPYC)."]}}